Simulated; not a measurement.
{"formula": "Ba4Te3S", "space_group": "Pmmm", "property": "effective masses", "method": {"name": "r²SCAN+rVV10 without spin–orbit coupling or phonons, as the bare bands' conductivity masses, averaged over each edge's carriers at 300 K", "program": "The DFT code and BoltzTraP2 26.3.1", "known_error": "In our tests against HSE06 with spin–orbit coupling, r²SCAN's mean masses were 8% off for the electrons of 12 semiconductors and 13% off for the holes of nine, which were mostly too light."}, "notes": ["A carrier's mass is the harmonic mean over directions.", "The distance to the next band is the least at one k-point, among the states within 0.1 eV of the edge.", "Spin–orbit coupling on its heavy atoms can change the masses markedly.", "Coordinates of k are in the reciprocal axes of the conventional cell.", "The remaining notes are on the crystal's structure and ground state.", "The gap in r²SCAN+rVV10 is typically 20 to 30% too narrow, by our tests.", "With spin–orbit coupling a gap in r²SCAN+rVV10 is usually too narrow, so it needn't be nearer the real one than the gap without."], "values": {"electron_mass_mₑ": 0.43, "electron_masses_by_direction_mₑ": {"along b": 0.4, "along a": 0.43, "along c": 0.45}, "electron_density_of_states_mass_mₑ": 0.76, "effective_density_of_conduction_states_at_300_K_per_cm3": 1.7e+19, "conduction_bottom_at": "zone-boundary point k = (0.5, 0, 0)", "distance_to_the_next_conduction_band_eV": 0.02, "hole_mass_mₑ": 0.73, "hole_masses_by_direction_mₑ": {"along a": 0.51, "along b": 0.85, "along c": 1.1}, "hole_density_of_states_mass_mₑ": 0.89, "effective_density_of_valence_states_at_300_K_per_cm3": 2.1e+19, "valence_top_at": "Γ", "distance_to_the_next_valence_band_eV": 0.0}, "structure": {"cell": {"a": 4.831, "b": 6.895, "c": 9.742}, "sites": [["Ba", "1a", 0, 0, 0], ["Ba", "1c", 0, 0, 0.5], ["Ba", "2t", 0.5, 0.5, 0.2701], ["Te", "1e", 0, 0.5, 0], ["Te", "2s", 0.5, 0, 0.2527], ["S", "1g", 0, 0.5, 0.5]], "relaxed_in": "r²SCAN+rVV10", "starting_structure": "a calculated one from the Open Quantum Materials Database"}, "ground_state": {"method": "r²SCAN+rVV10", "program": "dft", "energy_above_hull_meV_per_atom": 41, "magnetic_order": "none"}, "notes_on_the_results": {"notes": ["The remaining notes are on the crystal's structure and ground state.", "The crystal's relaxation began in space group Pmm2 with 8 atoms in the primitive cell, and ended within 0.03 Å of the higher symmetry of space group Pmmm.", "Another structure of this formula, one from Alexandria in space group P2/c, lies 9 meV per atom below the crystal."]}, "run_times": {"this_property": ["r²SCAN+rVV10 single point with band energies (8 atoms, 36 k-points, bands at 36 k-points): 17 s on 4 vCPUs (AMD EPYC).", "r²SCAN+rVV10 single point with band energies, 5 runs (8 atoms, 36 k-points): from 9 s (bands at 252 k-points) to 16 s (bands at 320 k-points) on 16 vCPUs (AMD EPYC), summing to 56 s.", "BoltzTraP2, band interpolation and Boltzmann transport (8 atoms, 7 bands, 658 irreducible k-points): 16 s on 4 vCPUs (AMD EPYC).", "Together these used 17 vCPU-minutes."]}}